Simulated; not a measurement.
{"formula": "HfPd5Al", "space_group": "P4/mmm", "property": "optical response and colour of a metal", "method": {"name": "r²SCAN", "program": "dft", "known_error": "In our tests on 21 metals, its reflectance near 633 nm missed the measured one by 4 percentage points in the median, but by 19 to 28 in copper, TiN and AuAl₂, and in an earlier test by 38 in VN."}, "notes": ["The spectrum is that of independent particles, without local fields or spin–orbit coupling. The free electrons' damping isn't calculated, but taken as 0.1 eV. The transitions between bands are smeared by 0.1 eV, and their lifetimes, which would smooth peaks and dips, are left out.", "A reflectance is a flat surface's at normal incidence, and the colour is that of its mirror reflection in daylight. They and ε are means over polarisations. The film is free-standing and has that mean ε, and the sunlight is AM1.5G. The sphere is far smaller than the wavelength, and a value for a range is a mean over photon energy.", "The lowest plasmon is taken as the first energy at which ε₁ rises through zero with an ε₂ under 2, or under 5 if that zero is sharp."], "values": {"unscreened_plasma_energy_of_free_electrons_eV": 4.19, "least_unscreened_plasma_energy_over_polarisations_eV": 3.66, "polarisation_of_plasmon_and_onset": "across c", "lowest_plasmon_eV": null, "interband_onset_eV": 0.57, "reflectance_percent": {"450 nm": 63, "550 nm": 58, "633 nm": 55, "650 nm": 54}, "permittivity_at_633_nm": {"ε1": 23, "ε2": 29}, "interband_ε2": {"0.5 eV": 2.7, "0.75 eV": 7.4, "1 eV": 8.6, "1.25 eV": 8.4, "1.5 eV": 14, "2 eV": 30, "3 eV": 21, "5 eV": 7.4}, "colour_CIELAB": {"L*": 81, "a*": -1, "b*": -4, "C*": 4}, "sunlight_absorbed_by_an_opaque_piece_percent": 48, "daylight_through_a_10_nm_film_percent": 12, "width_of_hyperbolic_range_eV": 0.0, "absorption_of_a_small_sphere_in_water_um2_per_um3": {"400 to 700 nm": 8.2, "700 to 1350 nm": 3.2}, "mean_interband_ε2_from_800_to_2500_nm": 8.4}, "structure": {"cell": {"a": 4.013, "c": 6.911}, "sites": [["Hf", "1a", 0, 0, 0], ["Pd", "1c", 0.5, 0.5, 0], ["Pd", "4i", 0, 0.5, 0.2839], ["Al", "1d", 0.5, 0.5, 0.5]], "relaxed_in": "r²SCAN", "starting_structure": "a calculated one from the Alexandria database"}, "ground_state": {"method": "r²SCAN", "program": "dft", "energy_above_hull_meV_per_atom": 43, "magnetic_order": "none"}, "notes_on_the_results": {"notes": ["The free electrons' plasma energy is 4.19 eV (4.4 across c and 3.7 along c). The plasmon is given for light polarised across c, where the crystal conducts best. That polarisation's ε₁ first rises through zero at 0.83 eV, but with an ε₂ of 11 that is too damped to count as a plasmon. That polarisation has no plasmon up to 24 eV.", "Up to 8 eV, the mean ε₂ of the transitions between bands has a local peak of 35 at 2.4 eV. For light polarised across c, the ε₂ of the transitions between bands first reaches 1 at 0.57 eV.", "Between 0.5 and 5 eV, a small sphere of it in water absorbs with its most prominent peak at 0.77 eV, where its cross-section for each volume is 6.8 μm² per μm³ and ε is −3.6 + 9.9i for the polarisation that absorbs most. By 5 eV that cross-section has risen further, to 71. The sphere's plasmon needs ε₁ near −3.5 and a small ε₂.", "From 0.66 eV to 0.83 eV, ε₁ is negative for one polarisation and positive for another, and that is the widest of several such stretches. But to count as hyperbolic it has to be larger in size than ε₂ in both, and no such range is 0.05 eV wide. Within that stretch it comes nearest at 0.76 eV, where ε is −4.3 + 9.8i across c and 6.3 + 15i along c."]}, "run_times": {"this_property": ["r²SCAN single point with independent-particle optics (7 atoms, 512 k-points, 124 bands, k·p interpolation between the k-points): 69 s on 4 vCPUs (AMD EPYC)."]}}